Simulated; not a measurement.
{"formula": "MnRh2Se4", "space_group": "Fd-3m", "property": "dielectric response", "method": {"name": "r²SCAN finite displacements for the vibrations and the Born charges, by forces and Berry phases, and HSE06 perturbation theory for the electronic permittivity, at 0 K, in its magnetic order", "program": "dft", "known_error": "In our tests of this method on magnetic insulators in which HSE06 gave a value, most of them with a U, the electronic permittivity was typically 5% from the measured one (12 crystals, whose mean errors reached 10%), and the static one typically 7% (15, many measured at room temperature, whose mean errors reached 21%)."}, "notes": ["The indices and the reflectance, at normal incidence, hold well below the gap and above the vibrations, and the polarisability is by Clausius and Mossotti's relation.", "Tensors have x along a and y in the plane of a and b, and a Born tensor is that of the atom at its site's listed position, with a row for each direction of the field.", "The listed frequencies are harmonic, at Γ and transverse, with each degenerate set given once. Stability away from Γ wasn't calculated.", "The remaining notes are on the crystal's structure and ground state.", "r²SCAN can choose the wrong magnetic order, or give one to a crystal that really has none."], "caution": "Some of these results are doubtful; see the notes after them.", "structure": {"origin_choice": 2, "cell": {"a": 10.517}, "sites": [["Mn", "8a", 0.125, 0.125, 0.125], ["Rh", "16d", 0.5, 0.5, 0.5], ["Se", "32e", 0.2632, 0.2632, 0.2632]], "relaxed_in": "r²SCAN", "starting_structure": "a calculated one from the Alexandria database"}, "values": {"static_permittivity": 12.5, "electronic_permittivity": 11.7, "ionic_permittivity": 0.83, "refractive_index": 3.42, "principal_refractive_indices": [3.417, 3.417, 3.417], "birefringence": 0.0, "reflectance_below_the_gap": 0.299, "electronic_polarisability_Å3_per_formula_unit": 27.1, "static_permittivity_tensor": [[12.5, 0, 0], [0, 12.5, 0], [0, 0, 12.5]], "electronic_permittivity_tensor": [[11.7, 0, 0], [0, 11.7, 0], [0, 0, 11.7]], "born_charges_e": [{"site": "Mn", "mean": 1.85}, {"site": "Rh", "mean": 0.68, "tensor": [[0.68, 0.24, 0.24], [0.24, 0.68, 0.24], [0.24, 0.24, 0.68]]}, {"site": "Se", "mean": -0.8, "tensor": [[-0.8, -0.19, -0.19], [-0.19, -0.8, -0.19], [-0.19, -0.19, -0.8]]}], "infrared_active_frequencies_cm-1": [118, 201, 237, 255], "permittivity_that_each_adds": [0.19, 0.24, 0.14, 0.27], "other_optical_frequencies_cm-1": [96, 118, 162, 162, 171, 201, 207, 222, 229, 229, 238, 240], "highest_polar_longitudinal_frequency_cm-1": 258}, "ground_state": {"method": "r²SCAN", "program": "dft", "energy_above_hull_meV_per_atom": 0, "magnetic_order": "antiferromagnetic"}, "notes_on_the_results": {"notes": ["Perturbation theory here doesn't take r²SCAN with spin, so the electronic permittivity is HSE06's, on the same structure. The DFT code puts the error of ε∞ from its k-points at 0.15, or 1.3% of its mean, which is within the 5% that we allow.", "Of the 0.83 that the ions add to the mean permittivity, 0.27 comes from the vibration at 255 cm⁻¹ (kinetic energy 57% Rh and 39% Se), 0.24 from that at 201 cm⁻¹ (45% Mn, 43% Rh and 12% Se) and 0.19 from that at 118 cm⁻¹ (44% Se, 34% Mn and 22% Rh). The polar vibrations' mean frequency, weighted by what each adds and taken over inverse squares, is 179 cm⁻¹.", "The lowest optical vibration's kinetic energy is 58% Se and 42% Rh, and the highest one's 57% Rh and 39% Se.", "Where the gap without exact exchange is narrow or closed, as it is here, HSE06's electronic permittivity can be far off.", "The structure's symmetry forbids piezoelectricity.", "For comparison, the crystal was relaxed again and calculated wholly in PBEsol, with a U of 3.9 eV on Mn. Its volume there is 0.3% smaller. Its gap on the k-mesh is then 0.65 eV. That gives a mean electronic permittivity of 16.97 and a static one of 17.8, with the lowest vibration at 90 cm⁻¹. That relaxation, and any run in PBEsol with phonons or Berry phases, count in this record's times, but not in its values.", "The remaining notes are on the crystal's structure and ground state.", "Without a U, the gap in r²SCAN of a compound with moments on an open d shell can be several times too narrow."]}, "run_times": {"this_property": ["r²SCAN finite-difference Γ-point phonons with their ground state (14 atoms, 5×5×5 k-mesh, spin-polarised): 2.2 min on 16 vCPUs (AMD EPYC).", "r²SCAN single point with Berry-phase polarisation (14 atoms, 5×5×5 k-mesh, spin-polarised): 31 s on 4 vCPUs (AMD EPYC).", "r²SCAN single point with Berry-phase polarisation, 4 runs (14 atoms, 5×5×5 k-mesh, spin-polarised): 13 to 30 s each on 16 vCPUs (AMD EPYC), summing to 94 s.", "HSE06 single point (14 atoms, 3×3×3 k-mesh, spin-polarised): 46 s on 16 vCPUs (AMD EPYC).", "HSE06 DFPT permittivity and Born charges with their ground state (14 atoms, 3×3×3 k-mesh, 6×6×6 k-mesh for the field's response in a reduced basis, 2×2×2 k-mesh for the exact exchange in that response, spin-polarised): 19 min on 32 vCPUs (AMD EPYC).", "PBEsol+U single point, 3 runs (14 atoms, spin-polarised): from 7 s (3×3×3 k-mesh) to 15 s (5×5×5 k-mesh) on 4 vCPUs (AMD EPYC), summing to 37 s.", "PBEsol+U relaxation (14 atoms, 4×4×4 k-mesh, spin-polarised, 5 steps): 22 s on 4 vCPUs (AMD EPYC).", "PBEsol+U single point with band energies, 2 runs (14 atoms, 5×5×5 k-mesh, spin-polarised): 23 s (bands at 13 k-points) and 30 s (bands at 34 k-points) on 4 vCPUs (AMD EPYC).", "PBEsol+U DFPT Γ-point phonons, permittivity and Born charges with their ground state (14 atoms, 5×5×5 k-mesh, further k-points of its own for the field's response, spin-polarised): 1.8 min on 16 vCPUs (AMD EPYC).", "Together these used 12 vCPU-hours."]}}